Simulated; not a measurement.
{"series": "Core levels of the products of the adsorption of Si(nPr)Cl3 on hydroxylated amorphous oxides", "what_changes": "the oxide", "about": "These values are gathered from the members' own records, and the series may have further members that aren't given here. A pair of members is compared in the methods that have both. The methods disagree on it if two put it in opposite orders, each by more than any stated margin, and it's otherwise too close to tell if one is within that margin. Signs are counted likewise. A percentage is null where the mean size is within the margin. Agreement between methods doesn't show that they're right.", "quantities": [{"quantity": "Si 2p3/2 binding energy from the clean face's vacuum level, in eV", "methods_and_checks": ["Plane-wave PAW DFT in VASP 6.6.1, as the difference of total energies with and without a core hole, corrected on a surface for the hole's periodic images. Each functional takes the same structure, which r²SCAN+rVV10 in our DFT code relaxed, mostly from a learned potential's proposal. Each element's binding energies are tied to one measured line, so the functionals' agreement on their size shows little, and it's their changes between members that test them. The runs have a frozen core, and on our test molecules r²SCAN's 2p shifts of Al, Si, P and S were on average 6 to 7% larger than all-electron PySCF's, by up to 0.6 eV, and some metals' were off by as large a share or more. A small shift whose initial- and final-state parts nearly cancel can be off by a larger one. A member with unlike atoms of an element gives the sort that its note names. Unless the quantity names an element, that atom can be of another element from one member to the next, as the one that binds comes first. Outside metals each face has its own zero, its vacuum level, so a change of binding energy between faces includes that of their potentials, and spectra wouldn't show it as it stands. Members can differ in their site and coverage, and their own records have the known errors."], "members": [{"member": "amorphous Al₂O₃ with 7.2 OH per nm²", "note": "2p3/2 of Si in C3H7Cl2Si, bonded to C and 2 Cl, and to O of the surface; its sort is unchecked against measurements", "r²SCAN": 108.03, "HSE06": 108.1, "PBEsol": 107.82}, {"member": "amorphous HfO₂ with 6.7 OH per nm²", "note": "2p3/2 of Si in C3H7Cl2Si, bonded to C and 2 Cl, and to O of the surface; its sort is unchecked against measurements", "r²SCAN": 107.01, "HSE06": 107.13, "PBEsol": 106.85}], "agreement": {"margin": 0.1, "all methods": {"on_each_member's_sign": {"agree": 2, "disagree": 0}, "on_each_pair's_order": {"agree": 1, "disagree": 0}}, "HSE06 against r²SCAN": {"on_each_member's_sign": {"agree": 2, "disagree": 0}, "on_each_pair's_order": {"agree": 1, "disagree": 0}, "mean_difference": 0.095, "mean_absolute_difference_as_percent_of_the_mean_size": 0.1, "mean_absolute_difference_in_changes_between_members_as_percent_of_their_mean_size": 4.9}, "PBEsol against r²SCAN": {"on_each_member's_sign": {"agree": 2, "disagree": 0}, "on_each_pair's_order": {"agree": 1, "disagree": 0}, "mean_difference": -0.185, "mean_absolute_difference_as_percent_of_the_mean_size": 0.2, "mean_absolute_difference_in_changes_between_members_as_percent_of_their_mean_size": 4.9}}}, {"quantity": "shift from free Si(nPr)Cl3's Si bonded to C and 3 Cl, in eV", "methods_and_checks": ["Plane-wave PAW DFT in VASP 6.6.1, as the difference of total energies with and without a core hole, corrected on a surface for the hole's periodic images. Each functional takes the same structure, which r²SCAN+rVV10 in our DFT code relaxed, mostly from a learned potential's proposal. Each element's binding energies are tied to one measured line, so the functionals' agreement on their size shows little, and it's their changes between members that test them. The runs have a frozen core, and on our test molecules r²SCAN's 2p shifts of Al, Si, P and S were on average 6 to 7% larger than all-electron PySCF's, by up to 0.6 eV, and some metals' were off by as large a share or more. A small shift whose initial- and final-state parts nearly cancel can be off by a larger one. A member with unlike atoms of an element gives the sort that its note names. Unless the quantity names an element, that atom can be of another element from one member to the next, as the one that binds comes first. Outside metals each face has its own zero, its vacuum level, so a change of binding energy between faces includes that of their potentials, and spectra wouldn't show it as it stands. Members can differ in their site and coverage, and their own records have the known errors."], "members": [{"member": "amorphous Al₂O₃ with 7.2 OH per nm²", "note": "2p3/2 of Si in C3H7Cl2Si, bonded to C and 2 Cl, and to O of the surface; counted from free Si(nPr)Cl3's Si bonded to C and 3 Cl; its sort is unchecked against measurements", "r²SCAN": -0.87, "HSE06": -0.87, "PBEsol": -0.94}, {"member": "amorphous HfO₂ with 6.7 OH per nm²", "note": "2p3/2 of Si in C3H7Cl2Si, bonded to C and 2 Cl, and to O of the surface; counted from free Si(nPr)Cl3's Si bonded to C and 3 Cl; its sort is unchecked against measurements", "r²SCAN": -1.89, "HSE06": -1.85, "PBEsol": -1.91}], "agreement": {"margin": 0.1, "all methods": {"on_each_member's_sign": {"agree": 2, "disagree": 0}, "on_each_pair's_order": {"agree": 1, "disagree": 0}}, "HSE06 against r²SCAN": {"on_each_member's_sign": {"agree": 2, "disagree": 0}, "on_each_pair's_order": {"agree": 1, "disagree": 0}, "mean_difference": 0.02, "mean_absolute_difference_as_percent_of_the_mean_size": 1.4, "mean_absolute_difference_in_changes_between_members_as_percent_of_their_mean_size": 3.9}, "PBEsol against r²SCAN": {"on_each_member's_sign": {"agree": 2, "disagree": 0}, "on_each_pair's_order": {"agree": 1, "disagree": 0}, "mean_difference": -0.045, "mean_absolute_difference_as_percent_of_the_mean_size": 3.3, "mean_absolute_difference_in_changes_between_members_as_percent_of_their_mean_size": 4.9}}}, {"quantity": "Cl 2p3/2 binding energy from the clean face's vacuum level, in eV", "methods_and_checks": ["Plane-wave PAW DFT in VASP 6.6.1, as the difference of total energies with and without a core hole, corrected on a surface for the hole's periodic images. Each functional takes the same structure, which r²SCAN+rVV10 in our DFT code relaxed, mostly from a learned potential's proposal. Each element's binding energies are tied to one measured line, so the functionals' agreement on their size shows little, and it's their changes between members that test them. The runs have a frozen core, and on our test molecules r²SCAN's 2p shifts of Al, Si, P and S were on average 6 to 7% larger than all-electron PySCF's, by up to 0.6 eV, and some metals' were off by as large a share or more. A small shift whose initial- and final-state parts nearly cancel can be off by a larger one. A member with unlike atoms of an element gives the sort that its note names. Unless the quantity names an element, that atom can be of another element from one member to the next, as the one that binds comes first. Outside metals each face has its own zero, its vacuum level, so a change of binding energy between faces includes that of their potentials, and spectra wouldn't show it as it stands. Members can differ in their site and coverage, and their own records have the known errors."], "members": [{"member": "amorphous Al₂O₃ with 7.2 OH per nm²", "note": "2p3/2 of Cl in C3H7Cl2Si, bonded to Si; its sort is unchecked against measurements", "r²SCAN": 205.3, "HSE06": 205.3, "PBEsol": 205.21}, {"member": "amorphous HfO₂ with 6.7 OH per nm²", "note": "2p3/2 of Cl, bonded to Hf of the surface; its sort is unchecked against measurements", "r²SCAN": 202.77, "HSE06": 202.8, "PBEsol": 202.8}], "agreement": {"margin": 0.1, "all methods": {"on_each_member's_sign": {"agree": 2, "disagree": 0}, "on_each_pair's_order": {"agree": 1, "disagree": 0}}, "HSE06 against r²SCAN": {"on_each_member's_sign": {"agree": 2, "disagree": 0}, "on_each_pair's_order": {"agree": 1, "disagree": 0}, "mean_difference": 0.015, "mean_absolute_difference_as_percent_of_the_mean_size": 0.0, "mean_absolute_difference_in_changes_between_members_as_percent_of_their_mean_size": 1.2}, "PBEsol against r²SCAN": {"on_each_member's_sign": {"agree": 2, "disagree": 0}, "on_each_pair's_order": {"agree": 1, "disagree": 0}, "mean_difference": -0.03, "mean_absolute_difference_as_percent_of_the_mean_size": 0.0, "mean_absolute_difference_in_changes_between_members_as_percent_of_their_mean_size": 4.7}}}, {"quantity": "shift from free Si(nPr)Cl3's Cl bonded to Si, in eV", "methods_and_checks": ["Plane-wave PAW DFT in VASP 6.6.1, as the difference of total energies with and without a core hole, corrected on a surface for the hole's periodic images. Each functional takes the same structure, which r²SCAN+rVV10 in our DFT code relaxed, mostly from a learned potential's proposal. Each element's binding energies are tied to one measured line, so the functionals' agreement on their size shows little, and it's their changes between members that test them. The runs have a frozen core, and on our test molecules r²SCAN's 2p shifts of Al, Si, P and S were on average 6 to 7% larger than all-electron PySCF's, by up to 0.6 eV, and some metals' were off by as large a share or more. A small shift whose initial- and final-state parts nearly cancel can be off by a larger one. A member with unlike atoms of an element gives the sort that its note names. Unless the quantity names an element, that atom can be of another element from one member to the next, as the one that binds comes first. Outside metals each face has its own zero, its vacuum level, so a change of binding energy between faces includes that of their potentials, and spectra wouldn't show it as it stands. Members can differ in their site and coverage, and their own records have the known errors."], "members": [{"member": "amorphous Al₂O₃ with 7.2 OH per nm²", "note": "2p3/2 of Cl in C3H7Cl2Si, bonded to Si; counted from free Si(nPr)Cl3's Cl bonded to Si; its sort is unchecked against measurements", "r²SCAN": -0.85, "HSE06": -0.84, "PBEsol": -0.92}, {"member": "amorphous HfO₂ with 6.7 OH per nm²", "note": "2p3/2 of Cl, bonded to Hf of the surface; counted from free Si(nPr)Cl3's Cl bonded to Si; its sort is unchecked against measurements", "r²SCAN": -3.38, "HSE06": -3.34, "PBEsol": -3.33}], "agreement": {"margin": 0.1, "all methods": {"on_each_member's_sign": {"agree": 2, "disagree": 0}, "on_each_pair's_order": {"agree": 1, "disagree": 0}}, "HSE06 against r²SCAN": {"on_each_member's_sign": {"agree": 2, "disagree": 0}, "on_each_pair's_order": {"agree": 1, "disagree": 0}, "mean_difference": 0.025, "mean_absolute_difference_as_percent_of_the_mean_size": 1.2, "mean_absolute_difference_in_changes_between_members_as_percent_of_their_mean_size": 1.2}, "PBEsol against r²SCAN": {"on_each_member's_sign": {"agree": 2, "disagree": 0}, "on_each_pair's_order": {"agree": 1, "disagree": 0}, "mean_difference": -0.01, "mean_absolute_difference_as_percent_of_the_mean_size": 2.8, "mean_absolute_difference_in_changes_between_members_as_percent_of_their_mean_size": 4.7}}}, {"quantity": "C 1s binding energy from the clean face's vacuum level, in eV", "methods_and_checks": ["Plane-wave PAW DFT in VASP 6.6.1, as the difference of total energies with and without a core hole, corrected on a surface for the hole's periodic images. Each functional takes the same structure, which r²SCAN+rVV10 in our DFT code relaxed, mostly from a learned potential's proposal. Each element's binding energies are tied to one measured line, so the functionals' agreement on their size shows little, and it's their changes between members that test them. The runs have a frozen core, and on our test molecules r²SCAN's 2p shifts of Al, Si, P and S were on average 6 to 7% larger than all-electron PySCF's, by up to 0.6 eV, and some metals' were off by as large a share or more. A small shift whose initial- and final-state parts nearly cancel can be off by a larger one. A member with unlike atoms of an element gives the sort that its note names. Unless the quantity names an element, that atom can be of another element from one member to the next, as the one that binds comes first. Outside metals each face has its own zero, its vacuum level, so a change of binding energy between faces includes that of their potentials, and spectra wouldn't show it as it stands. Members can differ in their site and coverage, and their own records have the known errors."], "members": [{"member": "amorphous Al₂O₃ with 7.2 OH per nm²", "note": "1s of C in C3H7Cl2Si, bonded to 2 H, C and Si; its sort is unchecked against measurements", "r²SCAN": 289.63, "HSE06": 289.69, "PBEsol": 289.68}, {"member": "amorphous HfO₂ with 6.7 OH per nm²", "note": "1s of C in C3H7Cl2Si, bonded to 2 H, C and Si; its sort is unchecked against measurements", "r²SCAN": 288.89, "HSE06": 288.99, "PBEsol": 288.95}], "agreement": {"margin": 0.1, "all methods": {"on_each_member's_sign": {"agree": 2, "disagree": 0}, "on_each_pair's_order": {"agree": 1, "disagree": 0}}, "HSE06 against r²SCAN": {"on_each_member's_sign": {"agree": 2, "disagree": 0}, "on_each_pair's_order": {"agree": 1, "disagree": 0}, "mean_difference": 0.08, "mean_absolute_difference_as_percent_of_the_mean_size": 0.0, "mean_absolute_difference_in_changes_between_members_as_percent_of_their_mean_size": 5.4}, "PBEsol against r²SCAN": {"on_each_member's_sign": {"agree": 2, "disagree": 0}, "on_each_pair's_order": {"agree": 1, "disagree": 0}, "mean_difference": 0.055, "mean_absolute_difference_as_percent_of_the_mean_size": 0.0, "mean_absolute_difference_in_changes_between_members_as_percent_of_their_mean_size": 1.4}}}, {"quantity": "shift from free Si(nPr)Cl3's C bonded to 2 H, C and Si, in eV", "methods_and_checks": ["Plane-wave PAW DFT in VASP 6.6.1, as the difference of total energies with and without a core hole, corrected on a surface for the hole's periodic images. Each functional takes the same structure, which r²SCAN+rVV10 in our DFT code relaxed, mostly from a learned potential's proposal. Each element's binding energies are tied to one measured line, so the functionals' agreement on their size shows little, and it's their changes between members that test them. The runs have a frozen core, and on our test molecules r²SCAN's 2p shifts of Al, Si, P and S were on average 6 to 7% larger than all-electron PySCF's, by up to 0.6 eV, and some metals' were off by as large a share or more. A small shift whose initial- and final-state parts nearly cancel can be off by a larger one. A member with unlike atoms of an element gives the sort that its note names. Unless the quantity names an element, that atom can be of another element from one member to the next, as the one that binds comes first. Outside metals each face has its own zero, its vacuum level, so a change of binding energy between faces includes that of their potentials, and spectra wouldn't show it as it stands. Members can differ in their site and coverage, and their own records have the known errors."], "members": [{"member": "amorphous Al₂O₃ with 7.2 OH per nm²", "note": "1s of C in C3H7Cl2Si, bonded to 2 H, C and Si; counted from free Si(nPr)Cl3's C bonded to 2 H, C and Si; its sort is unchecked against measurements", "r²SCAN": -0.97, "HSE06": -0.97, "PBEsol": -1.02}, {"member": "amorphous HfO₂ with 6.7 OH per nm²", "note": "1s of C in C3H7Cl2Si, bonded to 2 H, C and Si; counted from free Si(nPr)Cl3's C bonded to 2 H, C and Si; its sort is unchecked against measurements", "r²SCAN": -1.72, "HSE06": -1.68, "PBEsol": -1.75}], "agreement": {"margin": 0.1, "all methods": {"on_each_member's_sign": {"agree": 2, "disagree": 0}, "on_each_pair's_order": {"agree": 1, "disagree": 0}}, "HSE06 against r²SCAN": {"on_each_member's_sign": {"agree": 2, "disagree": 0}, "on_each_pair's_order": {"agree": 1, "disagree": 0}, "mean_difference": 0.02, "mean_absolute_difference_as_percent_of_the_mean_size": 1.5, "mean_absolute_difference_in_changes_between_members_as_percent_of_their_mean_size": 5.3}, "PBEsol against r²SCAN": {"on_each_member's_sign": {"agree": 2, "disagree": 0}, "on_each_pair's_order": {"agree": 1, "disagree": 0}, "mean_difference": -0.04, "mean_absolute_difference_as_percent_of_the_mean_size": 3.0, "mean_absolute_difference_in_changes_between_members_as_percent_of_their_mean_size": 2.7}}}, {"quantity": "shift from free Si(nPr)Cl3's C bonded to 2 H and 2 C, in eV", "methods_and_checks": ["Plane-wave PAW DFT in VASP 6.6.1, as the difference of total energies with and without a core hole, corrected on a surface for the hole's periodic images. Each functional takes the same structure, which r²SCAN+rVV10 in our DFT code relaxed, mostly from a learned potential's proposal. Each element's binding energies are tied to one measured line, so the functionals' agreement on their size shows little, and it's their changes between members that test them. The runs have a frozen core, and on our test molecules r²SCAN's 2p shifts of Al, Si, P and S were on average 6 to 7% larger than all-electron PySCF's, by up to 0.6 eV, and some metals' were off by as large a share or more. A small shift whose initial- and final-state parts nearly cancel can be off by a larger one. A member with unlike atoms of an element gives the sort that its note names. Unless the quantity names an element, that atom can be of another element from one member to the next, as the one that binds comes first. Outside metals each face has its own zero, its vacuum level, so a change of binding energy between faces includes that of their potentials, and spectra wouldn't show it as it stands. Members can differ in their site and coverage, and their own records have the known errors."], "members": [{"member": "amorphous Al₂O₃ with 7.2 OH per nm²", "note": "1s of C in C3H7Cl2Si, bonded to 2 H and 2 C; counted from free Si(nPr)Cl3's C bonded to 2 H and 2 C; its sort is unchecked against measurements", "r²SCAN": -0.95, "HSE06": -0.95, "PBEsol": -0.99}, {"member": "amorphous HfO₂ with 6.7 OH per nm²", "note": "1s of C in C3H7Cl2Si, bonded to 2 H and 2 C; counted from free Si(nPr)Cl3's C bonded to 2 H and 2 C; its sort is unchecked against measurements", "r²SCAN": -1.46, "HSE06": -1.42, "PBEsol": -1.49}], "agreement": {"margin": 0.1, "all methods": {"on_each_member's_sign": {"agree": 2, "disagree": 0}, "on_each_pair's_order": {"agree": 1, "disagree": 0}}, "HSE06 against r²SCAN": {"on_each_member's_sign": {"agree": 2, "disagree": 0}, "on_each_pair's_order": {"agree": 1, "disagree": 0}, "mean_difference": 0.02, "mean_absolute_difference_as_percent_of_the_mean_size": 1.7, "mean_absolute_difference_in_changes_between_members_as_percent_of_their_mean_size": 7.8}, "PBEsol against r²SCAN": {"on_each_member's_sign": {"agree": 2, "disagree": 0}, "on_each_pair's_order": {"agree": 1, "disagree": 0}, "mean_difference": -0.035, "mean_absolute_difference_as_percent_of_the_mean_size": 2.9, "mean_absolute_difference_in_changes_between_members_as_percent_of_their_mean_size": 2.0}}}, {"quantity": "shift from free Si(nPr)Cl3's C bonded to 3 H and C, in eV", "methods_and_checks": ["Plane-wave PAW DFT in VASP 6.6.1, as the difference of total energies with and without a core hole, corrected on a surface for the hole's periodic images. Each functional takes the same structure, which r²SCAN+rVV10 in our DFT code relaxed, mostly from a learned potential's proposal. Each element's binding energies are tied to one measured line, so the functionals' agreement on their size shows little, and it's their changes between members that test them. The runs have a frozen core, and on our test molecules r²SCAN's 2p shifts of Al, Si, P and S were on average 6 to 7% larger than all-electron PySCF's, by up to 0.6 eV, and some metals' were off by as large a share or more. A small shift whose initial- and final-state parts nearly cancel can be off by a larger one. A member with unlike atoms of an element gives the sort that its note names. Unless the quantity names an element, that atom can be of another element from one member to the next, as the one that binds comes first. Outside metals each face has its own zero, its vacuum level, so a change of binding energy between faces includes that of their potentials, and spectra wouldn't show it as it stands. Members can differ in their site and coverage, and their own records have the known errors."], "members": [{"member": "amorphous Al₂O₃ with 7.2 OH per nm²", "note": "1s of C in C3H7Cl2Si, bonded to 3 H and C; counted from free Si(nPr)Cl3's C bonded to 3 H and C; its sort is unchecked against measurements", "r²SCAN": -0.93, "HSE06": -0.93, "PBEsol": -0.97}, {"member": "amorphous HfO₂ with 6.7 OH per nm²", "note": "1s of C in C3H7Cl2Si, bonded to 3 H and C; counted from free Si(nPr)Cl3's C bonded to 3 H and C; its sort is unchecked against measurements", "r²SCAN": -1.3, "HSE06": -1.26, "PBEsol": -1.33}], "agreement": {"margin": 0.1, "all methods": {"on_each_member's_sign": {"agree": 2, "disagree": 0}, "on_each_pair's_order": {"agree": 1, "disagree": 0}}, "HSE06 against r²SCAN": {"on_each_member's_sign": {"agree": 2, "disagree": 0}, "on_each_pair's_order": {"agree": 1, "disagree": 0}, "mean_difference": 0.02, "mean_absolute_difference_as_percent_of_the_mean_size": 1.8, "mean_absolute_difference_in_changes_between_members_as_percent_of_their_mean_size": 10.8}, "PBEsol against r²SCAN": {"on_each_member's_sign": {"agree": 2, "disagree": 0}, "on_each_pair's_order": {"agree": 1, "disagree": 0}, "mean_difference": -0.035, "mean_absolute_difference_as_percent_of_the_mean_size": 3.1, "mean_absolute_difference_in_changes_between_members_as_percent_of_their_mean_size": 2.7}}}, {"quantity": "shift from the substrate's own line, of a surface atom that the species has changed, in eV", "methods_and_checks": ["Plane-wave PAW DFT in VASP 6.6.1, as the difference of total energies with and without a core hole, corrected on a surface for the hole's periodic images. Each functional takes the same structure, which r²SCAN+rVV10 in our DFT code relaxed, mostly from a learned potential's proposal. Each element's binding energies are tied to one measured line, so the functionals' agreement on their size shows little, and it's their changes between members that test them. The runs have a frozen core, and on our test molecules r²SCAN's 2p shifts of Al, Si, P and S were on average 6 to 7% larger than all-electron PySCF's, by up to 0.6 eV, and some metals' were off by as large a share or more. A small shift whose initial- and final-state parts nearly cancel can be off by a larger one. A member with unlike atoms of an element gives the sort that its note names. Unless the quantity names an element, that atom can be of another element from one member to the next, as the one that binds comes first. Outside metals each face has its own zero, its vacuum level, so a change of binding energy between faces includes that of their potentials, and spectra wouldn't show it as it stands. Members can differ in their site and coverage, and their own records have the known errors."], "members": [{"member": "amorphous Al₂O₃ with 7.2 OH per nm²", "note": "1s of surface O bonded to H and Al, and to Si of the species; its sort is unchecked against measurements", "r²SCAN": 2.07, "HSE06": 2.08, "PBEsol": 1.98}, {"member": "amorphous HfO₂ with 6.7 OH per nm²", "note": "4f7/2 of surface Hf bonded to 6 O, and to Cl of the species; its sort is unchecked against measurements", "r²SCAN": 0.93, "HSE06": 0.99, "PBEsol": 0.84}], "agreement": {"margin": 0.1, "all methods": {"on_each_member's_sign": {"agree": 2, "disagree": 0}, "on_each_pair's_order": {"agree": 1, "disagree": 0}}, "HSE06 against r²SCAN": {"on_each_member's_sign": {"agree": 2, "disagree": 0}, "on_each_pair's_order": {"agree": 1, "disagree": 0}, "mean_difference": 0.035, "mean_absolute_difference_as_percent_of_the_mean_size": 2.3, "mean_absolute_difference_in_changes_between_members_as_percent_of_their_mean_size": 4.4}, "PBEsol against r²SCAN": {"on_each_member's_sign": {"agree": 2, "disagree": 0}, "on_each_pair's_order": {"agree": 1, "disagree": 0}, "mean_difference": -0.09, "mean_absolute_difference_as_percent_of_the_mean_size": 6.0, "mean_absolute_difference_in_changes_between_members_as_percent_of_their_mean_size": 0.0}}}]}